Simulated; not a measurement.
{"formula": "Mg2Ni3P", "space_group": "R-3m", "property": "relaxed structure and formation energy", "method": {"name": "r²SCAN", "program": "dft", "known_error": "On alloys and other crystals with few anions or none in our tests, it missed measured formation enthalpies by 0.05 eV per atom and volumes by 1.5% on average. Its competing phases and elements may have used any of our builds. Put on one zero, their energies agreed within 0.13 meV per atom in nine of ten, but about one magnetic run in fifty ended in another state."}, "notes": ["A learned potential took the relaxation's first steps, and DFT finished it. No distortion of lower symmetry was looked for, except any that an order of spins or orbitals brings, so the crystal may be unstable against one.", "The hull is built from a list of measured and predicted phases of these elements, in the same method. Most of those were relaxed by a learned potential and then loosely by DFT, which in a few left the potential's cell as it was.", "In our tests the cohesive energies of 22 transition metals missed by 0.4 eV per atom on average, and a compound carries its elements' errors in proportion.", "The states at the Fermi level are averaged over about 0.1 eV.", "The formation energy is relative to hcp Mg, ferromagnetic fcc Ni and black P (measured enthalpies usually start from red P or else from white P, which lies higher).", "Our list of phases has no other structure of this formula, so none was compared."], "values": {"formation_energy_eV_per_atom": -0.482, "energy_above_hull_meV_per_atom": 0, "cohesive_energy_eV_per_atom": 3.94, "band_gap_eV": 0.0, "states_at_fermi_level_per_eV_per_atom": 0.52, "unenhanced_sommerfeld_coefficient_mJ_per_K2_per_mol_of_atoms": 1.23, "density_g_per_cm3": 5.61, "volume_Å3_per_atom": 12.6, "magnetic_order": "none", "dimensions_of_bonding": 3, "is_polar": false, "nearest_neighbours_Å": {"Ni–P": 2.29, "Mg–Ni": 2.65}, "neighbours": {"Mg": "9 Ni (3 at 2.65 and 6 at 2.81 Å), 4 Mg (1 at 2.71 and 3 at 2.98 Å) and 3 P at 2.88 Å", "Ni": "2 P at 2.29 Å, 4 Ni at 2.47 Å and 6 Mg (2 at 2.65 and 4 at 2.81 Å)", "P": "6 Ni at 2.29 Å and 6 Mg at 2.88 Å [PNi₆Mg₆ icosahedron]"}, "lowest_mixture_of_other_formulas": [{"formula": "MgNi2P", "space_group": "Pnma", "share_of_atoms": 0.444, "formation_energy_eV_per_atom": -0.576, "structure_is_from": "the Materials Project"}, {"formula": "MgNi2", "space_group": "P6_3/mmc", "share_of_atoms": 0.417, "formation_energy_eV_per_atom": -0.167, "structure_is_from": "the Materials Project"}, {"formula": "Mg3P2", "space_group": "Ia-3", "share_of_atoms": 0.139, "formation_energy_eV_per_atom": -0.824, "structure_is_from": "the Materials Project"}], "energy_above_that_mixture_meV_per_atom": -42}, "structure": {"cell": {"a": 4.93, "c": 10.776}, "sites": [["Mg", "6c", 0, 0, 0.3742], ["Ni", "9d", 0.5, 0, 0.5], ["P", "3a", 0, 0, 0]], "relaxed_in": "r²SCAN", "before_relaxation": {"source": "a calculated one from the Materials Project", "space_group": "R-3m", "cell": {"a": 4.929, "c": 10.765}, "sites": [["Mg", "6c", 0, 0, 0.3743], ["Ni", "9d", 0.5, 0, 0.5], ["P", "3a", 0, 0, 0]]}}, "notes_on_the_results": {"notes": ["Through its 3 P, Mg shares edges with 3 Mg, and corners with 9 Mg (Mg–P–Mg 118 to 180°). That count leaves out Ni.", "The relaxed crystal is itself among the listed phases, one from the Materials Project, and the Materials Project or the COD lists a sample in its space group.", "No lower state came from starting with parallel spins."]}, "run_times": {"relaxation_and_ground_state": ["r²SCAN single point, 5 runs (6 atoms): from 7 s (5×5×5 k-mesh, spin-polarised) to 12 s (11×11×11 k-mesh) on 4 vCPUs (AMD EPYC), summing to 48 s.", "r²SCAN relaxation (6 atoms, 8×8×8 k-mesh, 5 steps): 16 s on 4 vCPUs (AMD EPYC).", "r²SCAN relaxation (6 atoms, 11×11×11 k-mesh, 4 steps): 8 s on 16 vCPUs (AMD EPYC).", "r²SCAN single point with band energies (6 atoms, 676 k-points, bands at 288 k-points): 20 s on 4 vCPUs (AMD EPYC).", "Together these used 7.7 vCPU-minutes."]}}